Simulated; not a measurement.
{"formula": "Hf4NS5", "space_group": "C2/m", "property": "orbital make-up of the electronic states", "method": {"name": "r²SCAN, with Löwdin's projections of the states", "program": "our DFT code", "known_error": "In our tests on 61 crystals, our DFT code and VASP agreed within 0.05 eV on a centre and 1 point on a share nine times in ten, but another choice of orbitals often changes a share by 10 to 60% of itself, and typically moves a centre by 0.1 eV, or by 0.3 for an early metal's d and 0.7 for a metal's p."}, "notes": ["Our DFT code projects the states on free atoms' orbitals, made orthogonal by Löwdin's method, and our own script averages over energy, so counts and shares are approximate.", "A shell's centre is the mean energy of the middle 80% of its filled states, over all its element's atoms, and its marks are the means around their 10% and 90% points. Its count includes its share of the bonds, so a formally empty shell has one too.", "What a shell has below the lowest energy that is counted, as in the 2s bands of N, O and F, is left out, so its count can be short.", "Energies are from the Fermi level, and states are counted down to −12 eV. A shell may have gaps between its marks, so its centre is a mean and needn't be a level. Weight in a distant band can pull a mark far out, and the centre too.", "Densities of states are of both spins, and are converged to about 5%, except beside narrow peaks and in dips. Those at the Fermi level are averaged over about 0.1 eV, so beside a steep edge they take in its tail.", "The rest of the states lies in shells that aren't named, such as most elements' outer s, or in no orbital, as between the atoms. Most metals' empty p shells aren't projected on, so their neighbours' counts and shares take in part of that weight.", "These states are calculated without spin–orbit coupling, which would split Hf 5d."], "values": {"filled_shells": {"Hf 5d": {"electrons_per_atom": 2.5, "centre_eV": -3.78, "lower_mark_eV": -6.3, "upper_mark_eV": -0.5}, "N 2p": {"electrons_per_atom": 4.1, "centre_eV": -5.66, "lower_mark_eV": -6.9, "upper_mark_eV": -4.1}, "S 3p": {"electrons_per_atom": 4.5, "centre_eV": -3.93, "lower_mark_eV": -5.8, "upper_mark_eV": -2.0}}, "states_at_the_fermi_level_per_eV_per_atom": 0.22, "mean_states_per_eV_per_atom_in_ranges_from_the_fermi_level": {"−1.5 to 0 eV": 0.2, "−0.3 to 0 eV": 0.25, "0 to 0.3 eV": 0.22, "0 to 1.5 eV": 0.25}, "shares_at_the_fermi_level_percent": {"Hf 5d": 74, "S 3p": 21, "N 2p": 1, "the rest": 4}, "states_at_the_fermi_level_per_eV_per_atom_of_its_element": {"Hf 5d": 0.4, "N 2p": 0.029, "S 3p": 0.09}}, "structure": {"cell": {"a": 15.446, "b": 3.487, "c": 7.037, "beta": 102.9}, "sites": [["Hf", "4i", 0.1503, 0, 0.0786], ["Hf", "4i", 0.4994, 0, 0.2242], ["N", "2a", 0, 0, 0], ["S", "2c", 0, 0, 0.5], ["S", "4i", 0.3299, 0, 0.173], ["S", "4i", 0.3357, 0, 0.6641]], "relaxed_in": "r²SCAN", "starting_structure": "a calculated one from the Alexandria database"}, "ground_state": {"method": "r²SCAN", "program": "our DFT code", "energy_above_hull_meV_per_atom": 89, "magnetic_order": "none"}, "notes_on_the_results": {"notes": ["Within 1.5 eV of the Fermi level the density of states, per eV and atom and averaged over about 0.1 eV, is highest (0.38) at the upper end of that range. Within 1.5 eV of the Fermi level it is lowest (0.090) at −1.30 eV."]}, "run_times": {"this_property": ["Our DFT code, r²SCAN single point with density of states (10 atoms, 605 k-points, 3,610-point k-mesh for the density of states): 92 s on 16 vCPUs (AMD EPYC)."]}}